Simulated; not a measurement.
{"formula": "CaHf5N6", "space_group": "C2/m", "property": "band gap", "method": {"name": "HSE06, without phonons or spin–orbit coupling", "program": "dft", "known_error": "In our tests HSE06 closed several narrow gaps, of up to 0.3 eV, and an optical one of 0.75 eV. A zero can also be false where the real crystal has a lower symmetry."}, "notes": ["The calculation keeps the crystal's symmetry, so it could miss a gap that needs orbitals or charges to order, or atoms to pair."], "values": {"band_gap_eV": 0.0}, "structure": {"cell": {"a": 5.588, "b": 9.673, "c": 5.596, "beta": 109.45}, "sites": [["Ca", "2a", 0, 0, 0], ["Hf", "2d", 0, 0.5, 0.5], ["Hf", "4g", 0, 0.3345, 0], ["Hf", "4h", 0, 0.1632, 0.5], ["N", "4i", 0.2593, 0, 0.7465], ["N", "8j", 0.2413, 0.3282, 0.7403]], "relaxed_in": "r²SCAN", "starting_structure": "a calculated one from the Alexandria database"}, "ground_state": {"method": "r²SCAN", "program": "dft", "energy_above_hull_meV_per_atom": 28, "band_gap_eV": 0.0, "band_gap_with_spin_orbit_eV": 0.0, "magnetic_order": "none"}, "run_times": {"this_property": ["HSE06 single point with band energies (12 atoms, 5×5×5 k-mesh, bands at 9 k-points): 40 s on 16 vCPUs (AMD EPYC)."]}}